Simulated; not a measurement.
{"formula": "Sc2CrIr5B2", "space_group": "P4/mbm", "property": "magnetic ground state among collinear orders", "method": {"name": "r²SCAN", "program": "dft", "known_error": "On metals of V to Ni other than oxides and halides in our tests, it told rightly whether a magnet has a net moment or is an antiferromagnet in 82 of 96, made strong magnets' net moments 14% too large on average, and gave moments to 13 of 22 that have no magnetic order. Its competing phases and elements may have used one too. Put on one zero, their energies agreed within 0.13 meV per atom in nine of ten, but about one magnetic run in fifty ended in another state."}, "notes": ["The moments are spins alone, and a site's is that within a sphere whose radius is about 0.4 of its atom's shortest bond.", "The values with spin–orbit coupling rest on a further run, with no atom moved and the spins started along c. All the others leave it out.", "r²SCAN can give a metal moments that are too large, or that the real one lacks, and can choose the wrong order."], "caution": "Some of these results are doubtful; see the notes after them.", "values": {"magnetic_order": "antiferromagnetic", "kind_of_order_is_decided_in_this_method": true, "net_moment_μB_per_formula_unit": 0.0, "site_moments_μB": {"Cr": [2.74, -2.74]}, "with_spin_orbit": {"sizes_of_spin_moments_μB": {"Cr": 2.74}}, "without_it_on_the_same_k_points": {"sizes_of_spin_moments_μB": {"Cr": 2.74}}, "list_of_orders": [{"order": "the ground state's order (spins opposed in half of the Cr–Cr pairs at 3.05 Å and half at 6.63 Å)", "energy_meV_per_magnetic_atom": -37}, {"order": "spins opposed in half of the Cr–Cr pairs at 3.05 Å and none at 6.63 Å", "energy_meV_per_magnetic_atom": -32}, {"order": "parallel spins", "energy_meV_per_magnetic_atom": 0}, {"order": "spins opposed in all of the Cr–Cr pairs at 3.05 Å and none at 6.63 Å", "energy_meV_per_magnetic_atom": 6.6}]}, "structure": {"cell": {"a": 9.386, "c": 3.042}, "sites": [["Sc", "4g", 0.1767, 0.6767, 0], ["Cr", "2a", 0, 0, 0], ["Ir", "2c", 0, 0.5, 0.5], ["Ir", "8j", 0.0705, 0.218, 0.5], ["B", "4g", 0.377, 0.877, 0]], "relaxed_in": "r²SCAN", "starting_structure": "a calculated one from the Materials Cloud three-dimensional crystals database, as copied in the data set Massive Atomic Diversity"}, "ground_state": {"method": "r²SCAN", "program": "dft", "energy_above_hull_meV_per_atom": 0}, "notes_on_the_results": {"notes": ["By their coarse meshes of k-points, the list's energies can be several meV off.", "Spins are opposed in half of the Cr–Cr pairs at 3.04 Å.", "This is the lowest state found from nine collinear starts. The list's distances and energies, per Cr, are from rougher runs with fewer k-points, on the structure relaxed from parallel spins. With the two compared states relaxed and with the full k-points, this state lies 38 meV per Cr below parallel spins. The list leaves out further states, from +7.9 up.", "By our own fit to the orders' energies, the couplings compete. So a non-collinear order, which this search leaves out, is likely to be lower.", "In its magnetic order, a distortion shifts atoms by up to 0.02 Å, which is averaged out in the structure that is given."]}}